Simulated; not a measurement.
{"material": "amorphous SiO₂/largely crystalline HfO₂ with an oxide layer of 75% La and 25% Ac", "family": "dipole layers between amorphous silica and largely crystalline hafnia", "design": {"dopant": "Ac", "codopant": "La", "share": 75}, "added_cations_1e14_per_cm2": {"Ac": 1.81, "La": 5.44}, "method": "Learned potentials made this structure. NEP89 quenched the two films, and PET-MAD relaxed them, and then, with every mass set to 25 u, melted the middle of the stack at 5000 K, held it at 3200 K for 4.5 ps, cooled it to 1400 K in 9 ps and then to 100 K, and relaxed it. r²SCAN at 500 eV (PAW, Γ point, dipole correction) then relaxed it for up to 12 steps, towards 0.12 eV/Å. Atoms tagged 0 stayed where the potentials put them, and those tagged 2 moved as one body. The undoped stacks' and crystalline oxides' values were calculated beforehand in the DFT code, with the same PAW files. A threshold shift is the vacuum step of a blank, which is the same stack with a layer of HfO₂, less this stack's.", "check_against_measurements": "This method missed its check: for six elements, differences between mean shifts were 0.32 V off, where 0.25 was allowed and predicting no change gives 0.44. That supports a large change's direction, and not its size. The other quantities are unchecked. No measured shift was compared for Ac.", "limits": "There is no silicon channel, gate metal or fixed charge, and the layer was put at the interface by hand. The potentials have no explicit long-range electrostatics. PET-MAD's energies favour large dipoles more than r²SCAN's do, so it probably exaggerates differences between layers. The slab's free faces can set its gap. The melt's height is fixed by an assumed volume for each oxide, which the added thickness mostly repeats.", "note": "This is one small glass. Its step scatters from glass to glass by 0.6 to 1.2 V, depending on the layer, so only the mean of many is a prediction. A state's shares are as the DFT code divides it among the atoms, and another division would give other shares.", "zero_of_the_shifts": "The blank only adds HfO₂ to HfO₂, which should shift nothing, yet its vacuum step lies 0.26 ± 0.05 V from that of the stack with no layer, for an unknown cause. So the zero of these shifts is unsure by about that much, and those from the blank were mostly more negative than the measured ones.", "threshold_shift_of_all_cells_V": {"mean": -0.598, "standard_error": 0.068, "cells": 128, "mean_from_the_stack_with_no_layer": -0.333}, "r2SCAN": {"vacuum_step_hafnia_less_silica_eV": -1.334, "slab_gap_eV": 4.141, "highest_filled_state_shares": {"Si": 0.0, "O": 0.94, "Hf": 0.01, "Ac": 0.0, "La": 0.04}, "lowest_empty_state_shares": {"Si": 0.01, "O": 0.28, "Hf": 0.02, "Ac": 0.06, "La": 0.63}, "threshold_shift_V": -0.36, "largest_force_left_eV_per_angstrom": 0.066, "dopants": {"Ac": {"effective_coordination_number": 5.46, "oxygen_bond_angstrom": 2.53, "share_of_its_oxygens_on_Si": 0.31, "share_of_its_oxygens_on_Hf": 0.69}, "La": {"effective_coordination_number": 5.27, "oxygen_bond_angstrom": 2.442, "share_of_its_oxygens_on_Si": 0.59, "share_of_its_oxygens_on_Hf": 0.48}}, "Si_O_Si_bridges": 40, "oxygens_on_one_Si": 16, "O_O_bonds": 0}, "structure_from_the_learned_potentials": {"cell_angstrom": [10.5, 10.5, 30.0], "elements": "Si O O O O O Si O O O O O Si Si O Si O O O Si O O O Si O Si Si Si O O Si Si O Si Si Si O O O Si Si O Si O O Si O O O O O Si O Si O O O O Si O Si O Si O O O O O O O O O O O O O O O Hf Hf O O O O O Hf Hf Hf Hf O O O O O O O Hf O Hf Hf O Hf O Hf Hf O O O O O Hf O O O O O O Hf O O O Hf O O Hf Hf O Hf O O Hf O Hf Hf O Hf O O O O O O Hf Hf Ac O O Ac La O O O La La O O La O La O La O O O", "tags": "11011111001111111000010010000111011000100000100000101010101000101110011111122212122121211121221121222221222111211212211212111112221221221112221111111111111111111111", "positions_angstrom": [[9.12, 2.637, 11.51], [1.172, 5.991, 13.575], [5.498, 1.942, 8.001], [6.492, 6.453, 14.1], [7.689, 1.89, 11.538], [3.551, 7.827, 10.249], [2.494, 6.68, 9.689], [8.92, 3.521, 15.736], [8.62, 5.064, 6.901], [3.021, 6.167, 8.207], [2.033, 0.007, 11.7], [7.201, 5.514, 11.772], [4.885, 8.496, 10.817], [6.384, 5.127, 13.112], [9.542, 2.906, 13.087], [2.056, 3.83, 16.1], [2.308, 2.396, 16.94], [2.45, 4.68, 5.998], [6.457, 4.384, 8.23], [3.416, 8.642, 6.462], [3.221, 0.674, 7.641], [8.28, 6.0, 9.412], [1.993, 8.897, 7.258], [6.089, 3.212, 7.178], [9.664, 6.556, 11.69], [8.752, 9.887, 7.523], [2.376, 6.126, 6.692], [6.188, 8.374, 8.013], [5.011, 3.895, 6.175], [3.59, 1.598, 10.082], [8.46, 2.911, 14.325], [3.466, 0.73, 11.451], [9.232, 0.253, 6.223], [8.589, 5.586, 10.938], [10.445, 6.958, 13.058], [0.744, 7.982, 7.784], [3.233, 3.182, 7.993], [9.786, 8.64, 7.695], [1.11, 7.511, 9.317], [7.53, 5.58, 8.017], [8.826, 3.444, 6.802], [0.48, 1.343, 7.841], [0.002, 1.269, 6.281], [3.533, 9.895, 5.431], [2.381, 5.52, 10.79], [3.462, 3.5, 6.394], [7.404, 2.807, 6.331], [4.726, 8.61, 7.395], [8.807, 0.345, 8.842], [3.287, 2.171, 5.487], [1.454, 3.027, 14.789], [3.953, 1.818, 8.542], [2.387, 9.9, 14.303], [2.821, 0.724, 6.034], [3.897, 1.732, 12.631], [9.991, 2.781, 5.874], [5.32, 7.818, 12.227], [9.069, 2.975, 8.344], [5.799, 7.927, 13.803], [6.768, 6.92, 7.595], [9.789, 1.638, 8.901], [0.836, 6.633, 6.854], [1.33, 9.911, 13.049], [7.237, 9.408, 7.349], [4.651, 10.08, 11.309], [10.154, 1.846, 10.488], [9.212, 4.118, 10.894], [3.229, 7.18, 5.781], [1.272, 0.677, 5.52], [1.243, 4.912, 17.043], [7.107, 3.811, 13.853], [6.031, 8.52, 9.655], [3.976, 8.906, 20.938], [1.353, 7.679, 19.592], [8.924, 3.882, 18.764], [10.108, 5.433, 24.519], [2.051, 5.438, 24.559], [7.619, 3.69, 22.751], [2.415, 5.871, 18.817], [0.903, 0.183, 24.139], [5.456, 8.936, 18.896], [10.145, 3.682, 22.562], [2.052, 8.932, 24.559], [6.091, 1.88, 16.62], [4.852, 5.444, 24.5], [10.32, 0.349, 20.44], [3.483, 8.937, 23.024], [10.06, 3.675, 20.406], [4.651, 3.932, 20.398], [7.505, 9.632, 17.088], [4.854, 1.944, 24.502], [0.796, 5.242, 19.981], [10.145, 7.184, 22.562], [4.894, 7.189, 22.542], [9.051, 1.893, 20.902], [1.624, 10.446, 19.545], [8.736, 5.44, 23.047], [6.021, 5.368, 20.815], [8.735, 1.94, 23.046], [0.903, 7.185, 24.141], [7.621, 7.192, 22.751], [6.144, 0.192, 24.134], [4.852, 8.942, 24.498], [1.35, 0.996, 15.486], [0.904, 3.684, 24.141], [2.365, 0.184, 22.741], [4.893, 3.688, 22.546], [7.138, 5.516, 17.338], [4.428, 6.182, 18.642], [4.299, 0.803, 18.617], [6.145, 3.691, 24.134], [0.869, 2.253, 19.914], [6.135, 3.61, 19.046], [7.292, 5.442, 24.563], [3.229, 3.795, 18.877], [2.367, 3.688, 22.744], [10.108, 8.941, 24.518], [7.747, 9.046, 19.058], [9.224, 8.926, 20.854], [2.054, 1.934, 24.558], [0.153, 8.382, 16.363], [6.145, 7.192, 24.131], [8.883, 5.406, 20.926], [2.302, 10.294, 16.917], [5.027, 7.193, 20.3], [7.431, 5.323, 19.341], [2.44, 7.473, 17.416], [3.484, 1.937, 23.027], [7.295, 1.944, 24.568], [7.617, 0.194, 22.752], [2.578, 1.761, 18.92], [7.292, 8.943, 24.564], [3.483, 5.439, 23.026], [1.145, 9.035, 17.995], [2.364, 7.187, 22.739], [8.735, 8.943, 23.045], [6.976, 0.181, 19.927], [9.181, 7.066, 18.668], [3.357, 4.657, 15.583], [4.892, 0.19, 22.545], [10.112, 1.934, 24.515], [10.143, 0.181, 22.559], [10.165, 7.03, 20.413], [5.025, 0.034, 20.323], [9.382, 5.847, 16.492], [0.74, 8.412, 12.817], [4.852, 4.732, 12.878], [5.08, 10.013, 16.78], [2.385, 7.475, 15.184], [9.403, 7.161, 14.277], [4.614, 8.098, 14.903], [3.84, 1.942, 20.797], [2.681, 4.265, 12.656], [6.242, 1.05, 12.944], [7.021, 7.332, 19.882], [9.611, 10.167, 18.701], [5.356, 4.107, 16.876], [7.922, 1.381, 14.53], [8.21, 1.803, 17.51], [10.142, 0.851, 16.322], [8.959, 9.56, 15.096], [3.454, 5.603, 20.862], [0.197, 0.336, 13.741], [6.727, 9.272, 13.947]]}, "structure_after_r2SCAN": {"cell_angstrom": [10.5, 10.5, 30.0], "elements": "Si O O O O O Si O O O O O Si Si O Si O O O Si O O O Si O Si Si Si O O Si Si O Si Si Si O O O Si Si O Si O O Si O O O O O Si O Si O O O O Si O Si O Si O O O O O O O O O O O O O O O Hf Hf O O O O O Hf Hf Hf Hf O O O O O O O Hf O Hf Hf O Hf O Hf Hf O O O O O Hf O O O O O O Hf O O O Hf O O Hf Hf O Hf O O Hf O Hf Hf O Hf O O O O O O Hf Hf Ac O O Ac La O O O La La O O La O La O La O O O", "tags": "11011111001111111000010010000111011000100000100000101010101000101110011111122212122121211121221121222221222111211212211212111112221221221112221111111111111111111111", "positions_angstrom": [[9.244, 2.774, 11.386], [1.145, 5.952, 13.514], [5.498, 1.942, 8.001], [6.552, 6.344, 13.927], [7.755, 2.162, 11.321], [3.56, 7.879, 10.18], [2.498, 6.721, 9.67], [8.92, 3.477, 15.583], [8.62, 5.064, 6.901], [3.021, 6.167, 8.207], [2.127, -0.036, 11.532], [7.469, 5.398, 11.695], [4.916, 8.483, 10.754], [6.491, 5.041, 12.912], [9.601, 3.043, 12.966], [2.344, 3.902, 15.737], [2.662, 2.486, 16.522], [2.45, 4.68, 5.998], [6.457, 4.384, 8.23], [3.416, 8.642, 6.462], [3.221, 0.674, 7.641], [8.346, 6.033, 9.344], [1.993, 8.897, 7.258], [6.089, 3.212, 7.178], [9.798, 6.684, 11.516], [8.752, 9.887, 7.523], [2.376, 6.126, 6.692], [6.188, 8.374, 8.013], [5.011, 3.895, 6.175], [3.661, 1.635, 10.088], [8.507, 2.876, 14.168], [3.551, 0.704, 11.41], [9.232, 0.253, 6.223], [8.802, 5.615, 10.822], [10.531, 6.992, 12.925], [0.744, 7.982, 7.784], [3.233, 3.182, 7.993], [9.786, 8.64, 7.695], [1.11, 7.533, 9.311], [7.53, 5.58, 8.017], [8.826, 3.444, 6.802], [0.48, 1.343, 7.841], [0.002, 1.269, 6.281], [3.533, 9.895, 5.431], [2.384, 5.583, 10.772], [3.462, 3.5, 6.394], [7.404, 2.807, 6.331], [4.726, 8.61, 7.395], [8.807, 0.345, 8.842], [3.287, 2.171, 5.487], [1.54, 3.14, 14.519], [3.953, 1.818, 8.542], [2.555, 9.948, 14.145], [2.821, 0.724, 6.034], [3.984, 1.672, 12.612], [9.991, 2.781, 5.874], [5.385, 7.724, 12.091], [9.069, 2.975, 8.344], [5.953, 7.859, 13.626], [6.768, 6.92, 7.595], [9.789, 1.638, 8.901], [0.836, 6.633, 6.854], [1.476, 9.916, 12.921], [7.237, 9.408, 7.349], [4.733, 10.063, 11.24], [10.23, 1.832, 10.456], [9.573, 4.216, 10.736], [3.229, 7.18, 5.781], [1.272, 0.677, 5.52], [1.636, 5.031, 16.7], [7.094, 3.726, 13.758], [6.083, 8.52, 9.63], [4.332, 8.862, 20.556], [1.684, 7.632, 19.276], [9.26, 3.881, 18.405], [10.484, 5.389, 24.127], [2.427, 5.395, 24.166], [7.995, 3.647, 22.358], [2.76, 5.875, 18.476], [1.279, 0.139, 23.747], [5.858, 8.882, 18.588], [10.521, 3.638, 22.17], [2.428, 8.888, 24.166], [6.316, 1.885, 16.274], [5.228, 5.401, 24.108], [10.67, 0.312, 20.066], [3.859, 8.893, 22.632], [10.439, 3.64, 20.004], [4.976, 3.856, 19.974], [7.813, 9.618, 16.776], [5.23, 1.9, 24.11], [1.148, 5.21, 19.625], [10.521, 7.141, 22.17], [5.27, 7.145, 22.15], [9.4, 1.876, 20.517], [1.989, 10.377, 19.343], [9.112, 5.396, 22.654], [6.338, 5.297, 20.433], [9.111, 1.896, 22.654], [1.279, 7.141, 23.749], [7.997, 7.148, 22.359], [6.52, 0.149, 23.742], [5.229, 8.898, 24.106], [1.494, 1.111, 15.258], [1.28, 3.64, 23.749], [2.741, 0.141, 22.348], [5.269, 3.644, 22.153], [7.424, 5.582, 17.024], [4.767, 6.129, 18.266], [4.648, 0.735, 18.272], [6.521, 3.648, 23.741], [1.138, 2.19, 19.353], [6.503, 3.54, 18.634], [7.669, 5.398, 24.171], [3.564, 3.736, 18.492], [2.743, 3.644, 22.351], [10.484, 8.897, 24.126], [8.091, 8.963, 18.703], [9.527, 8.885, 20.499], [2.431, 1.89, 24.166], [0.565, 8.468, 15.995], [6.521, 7.148, 23.738], [9.232, 5.363, 20.547], [2.472, 10.575, 16.818], [5.383, 7.147, 19.927], [7.75, 5.267, 18.985], [2.846, 7.596, 17.131], [3.86, 1.893, 22.634], [7.672, 1.9, 24.176], [7.993, 0.15, 22.36], [2.888, 1.653, 18.443], [7.669, 8.9, 24.172], [3.859, 5.396, 22.634], [1.455, 9.046, 17.725], [2.74, 7.144, 22.347], [9.111, 8.899, 22.652], [7.351, 0.209, 19.476], [9.526, 7.1, 18.282], [3.614, 4.666, 15.076], [5.268, 0.146, 22.153], [10.489, 1.89, 24.122], [10.519, 0.137, 22.167], [10.486, 6.991, 20.036], [5.397, -0.002, 19.955], [9.666, 5.787, 16.128], [0.911, 8.402, 12.738], [5.015, 4.653, 12.478], [5.366, 9.93, 16.42], [2.545, 7.45, 14.919], [9.418, 7.248, 14.069], [4.779, 8.07, 14.713], [4.198, 1.893, 20.427], [2.821, 4.219, 12.516], [6.389, 1.076, 12.673], [7.38, 7.268, 19.562], [10.028, 10.014, 18.351], [5.707, 4.126, 16.415], [8.078, 1.31, 14.182], [8.311, 1.789, 17.452], [10.304, 0.988, 16.088], [9.166, 9.605, 14.854], [3.798, 5.554, 20.475], [0.356, 0.398, 13.525], [6.88, 9.202, 13.735]]}, "run_times": ["melt and quench of 2 cells with the learned potential PET-MAD, 64 runs (164 atoms): 1,995 to 6,386 s each on 4 vCPUs (AMD EPYC, Intel Xeon).", "r²SCAN relaxation, 128 runs (164 atoms): 280 to 3,078 s each on 16 vCPUs (AMD EPYC, Intel Xeon).", "HSE06 single point, 4 runs (164 atoms): 790 to 1,304 s each on 16 vCPUs (AMD EPYC, Intel Xeon)."]}